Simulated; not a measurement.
{"formula": "ScPd7Te2", "space_group": "I4/mmm", "property": "orbital make-up of the electronic states", "method": {"name": "r²SCAN, with Löwdin's projections of the states", "program": "our DFT code", "known_error": "In our tests on 61 crystals, our DFT code and VASP agreed within 0.05 eV on a centre and 1 point on a share nine times in ten, but another choice of orbitals often changes a share by 10 to 60% of itself, and typically moves a centre by 0.1 eV, or by 0.3 for an early metal's d and 0.7 for a metal's p."}, "notes": ["Our DFT code projects the states on free atoms' orbitals, made orthogonal by Löwdin's method, and our own script averages over energy, so counts and shares are approximate.", "A shell's centre is the mean energy of the middle 80% of its filled states, over all its element's atoms, and its marks are the means around their 10% and 90% points. Its count includes its share of the bonds, so a formally empty shell has one too.", "Energies are from the Fermi level, and states are counted down to −12 eV, or −17 for Sc 3d, Te 5s and Te 5p. A shell may have gaps between its marks, so its centre is a mean and needn't be a level. Weight in a distant band can pull a mark far out, and the centre too.", "Densities of states are of both spins, and are converged to about 5%, except beside narrow peaks and in dips. Those at the Fermi level are averaged over about 0.1 eV, so beside a steep edge they take in its tail.", "The rest of the states lies in shells that aren't named, such as most elements' outer s, or in no orbital, as between the atoms. Most metals' empty p shells aren't projected on, so their neighbours' counts and shares take in part of that weight.", "The d shell of Sc is wide enough to take in part of the neighbours' states, so its weight in the filled states and at the Fermi level can be too high.", "These states are calculated without spin–orbit coupling, which would split Te 5p."], "structure": {"cell": {"a": 4.059, "c": 22.056}, "sites": [["Sc", "2a", 0, 0, 0], ["Pd", "2b", 0, 0, 0.5], ["Pd", "4d", 0, 0.5, 0.25], ["Pd", "8g", 0, 0.5, 0.0874], ["Te", "4e", 0, 0, 0.3324]], "relaxed_in": "r²SCAN", "starting_structure": "a calculated one from the Alexandria database"}, "values": {"filled_shells": {"Sc 3d": {"electrons_per_atom": 1.6, "centre_eV": -2.92, "lower_mark_eV": -4.7, "upper_mark_eV": -0.7}, "Pd 4d": {"electrons_per_atom": 9.3, "centre_eV": -3.11, "lower_mark_eV": -4.9, "upper_mark_eV": -1.6}, "Te 5s": {"electrons_per_atom": 1.7, "centre_eV": -12.76, "lower_mark_eV": -13.3, "upper_mark_eV": -6.4}, "Te 5p": {"electrons_per_atom": 4.1, "centre_eV": -4.79, "lower_mark_eV": -6.5, "upper_mark_eV": -0.8}}, "states_at_the_fermi_level_per_eV_per_atom": 0.51, "mean_states_per_eV_per_atom_in_ranges_from_the_fermi_level": {"−1.5 to 0 eV": 0.58, "−0.3 to 0 eV": 0.49, "0 to 0.3 eV": 0.39, "0 to 1.5 eV": 0.42}, "shares_at_the_fermi_level_percent": {"Pd 4d": 56, "Te 5p": 31, "Sc 3d": 2, "Te 5s": 1, "the rest": 10}, "states_at_the_fermi_level_per_eV_per_atom_of_its_element": {"Sc 3d": 0.12, "Pd 4d": 0.41, "Te 5s": 0.03, "Te 5p": 0.78}}, "ground_state": {"method": "r²SCAN", "program": "our DFT code", "energy_above_hull_meV_per_atom": 44, "magnetic_order": "none"}, "notes_on_the_results": {"notes": ["Within 1.5 eV of the Fermi level the density of states, per eV and atom and averaged over about 0.1 eV, is highest (0.93) at −1.20 eV. Within 1.5 eV of the Fermi level it is lowest (0.33) at +0.30 eV."]}, "run_times": {"this_property": ["Our DFT code, r²SCAN single point with density of states (10 atoms, 9×9×9 k-mesh, 17×17×17 k-mesh for the density of states): 47 s on 16 vCPUs (AMD EPYC)."]}}